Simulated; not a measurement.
{"formula": "Ru2AlGe", "space_group": "Pmma", "property": "Mössbauer parameters", "of": {"nucleus": "99Ru"}, "method": {"name": "r²SCAN", "program": "dft", "known_error": "In our tests its isomer shifts missed 11 measured ones by 0.06 mm/s on average, of a range of 1.9."}, "notes": ["The parameters are for atoms at rest. Velocities are for the γ ray of 89.4 keV. The coupling is eQVzz, for the excited level's tabulated quadrupole moment Q of +231 mb (Stone, IAEA, INDC(NDS)-0833, 2021). A site's number counts its element's sites in the structure's order.", "The isomer shift is against Ru metal, from the density at the nucleus by a straight line that is fitted to the measured shifts of 11 sites. Four of those are complex ions, which we calculated in salts of our own choice. We haven't compared this nucleus's calculated couplings with measured ones."], "values": {"sites": {"Ru1": {"isomer_shift_mm_per_s": -0.58, "quadrupole_coupling_mm_per_s": 0.15, "Vzz_1e21_V_per_m2": 1.9, "asymmetry": 0.53, "Vzz_axis": "along b"}, "Ru2": {"isomer_shift_mm_per_s": -0.47, "quadrupole_coupling_mm_per_s": 0.09, "Vzz_1e21_V_per_m2": 1.13, "asymmetry": 0.67, "Vzz_axis": "along c"}}, "mean_isomer_shift_mm_per_s": -0.53}, "structure": {"cell": {"a": 4.217, "b": 2.995, "c": 8.469}, "sites": [["Ru", "2e", 0.25, 0, 0.1182], ["Ru", "2e", 0.25, 0, 0.629], ["Al", "2f", 0.25, 0.5, 0.3798], ["Ge", "2f", 0.25, 0.5, 0.8669]], "relaxed_in": "r²SCAN", "starting_structure": "a calculated one from the Alexandria database"}, "ground_state": {"method": "r²SCAN", "program": "dft", "energy_above_hull_meV_per_atom": 6, "magnetic_order": "none"}, "notes_on_the_results": {"notes": ["At Ru2, a coarser mesh of k-points changes the quadrupole coupling by 0.01 mm/s.", "By Löwdin's projections, Ru1's d orbitals hold 7.56 electrons, and dxy + dx²−y² − (dxz + dyz)/2 − dz² is +0.01, with z along the axis of Vzz; Ru2's d orbitals hold 7.64 electrons, and dxy + dx²−y² − (dxz + dyz)/2 − dz² is +0.06, with z along the axis of Vzz. These counts move charge from anions to cations, so they compare only between sites with like neighbours, and to about 0.03 electron. A positive imbalance makes Vzz more positive, but uneven p orbitals, which aren't counted, often outweigh it."]}, "run_times": {"this_property": ["r²SCAN single point with electric field gradients, 2 runs (8 atoms): 10 s (1,728 k-points) and 33 s (3,640 k-points) on 16 vCPUs (Intel Xeon).", "r²SCAN single point (8 atoms, 840 k-points): 46 s on 4 vCPUs (Intel Xeon).", "Together these used 15 vCPU-minutes."]}}